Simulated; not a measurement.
{"formula": "La2Ti2O7", "space_group": "C2/m", "property": "electric field gradients and quadrupole couplings", "method": {"name": "r²SCAN", "program": "dft", "known_error": "In our tests on 74 crystals, 83 quadrupole couplings of various elements lay typically 10% from the measured ones, and within 25% four times in five, though small ones can be far off."}, "notes": ["The gradients are for atoms at rest. Vzz is the tensor's principal value of largest size. A coupling is the size of eQVzz/h, for the isotope's tabulated quadrupole moment Q (Stone, IAEA, INDC(NDS)-0833, 2021). A site's number counts its element's sites in the structure's order.", "The remaining notes are on the crystal's structure and ground state.", "In a wide-gap oxide of Ti, V, Nb, Ta, Mo or W, the gap in r²SCAN is typically 0 to 15% below the measured edge of absorption, by our tests."], "caution": "Some of these results are doubtful; see the notes after them.", "values": {"sites": {"La": {"Vzz_1e21_V_per_m2": -15.9, "asymmetry": 0.88, "Vzz_axis": "at 41° to its shortest bond (to O)", "isotope": "139La", "quadrupole_coupling_size_MHz": 79.2, "highest_NQR_line_MHz": 15.6}, "Ti": {"Vzz_1e21_V_per_m2": 2.55, "asymmetry": 0.52, "isotope": "49Ti", "quadrupole_coupling_size_MHz": 15.2, "highest_NQR_line_MHz": 3.17}, "O1": {"Vzz_1e21_V_per_m2": 1.41, "asymmetry": 0.42, "isotope": "17O", "quadrupole_coupling_size_MHz": 0.872, "highest_NQR_line_MHz": 0.253}, "O2": {"Vzz_1e21_V_per_m2": 0.9, "asymmetry": 0.8, "isotope": "17O", "quadrupole_coupling_size_MHz": 0.554, "highest_NQR_line_MHz": 0.152}, "O3": {"Vzz_1e21_V_per_m2": 0.55, "asymmetry": 0.91, "isotope": "17O", "quadrupole_coupling_size_MHz": 0.341, "highest_NQR_line_MHz": 0.092}}}, "structure": {"cell": {"a": 7.484, "b": 9.592, "c": 5.157, "beta": 101.18}, "sites": [["La", "4g", 0, 0.3005, 0], ["Ti", "4i", 0.2292, 0, 0.418], ["O", "2c", 0, 0, 0.5], ["O", "4i", 0.3955, 0, 0.725], ["O", "8j", 0.2437, 0.1552, 0.2221]], "relaxed_in": "r²SCAN", "starting_structure": "a calculated one from the Alexandria database"}, "ground_state": {"method": "r²SCAN", "program": "dft", "energy_above_hull_meV_per_atom": 88, "magnetic_order": "none"}, "notes_on_the_results": {"notes": ["Where the asymmetry is near 1, Vzz's sign and axis say little.", "The remaining notes are on the crystal's structure and ground state.", "The crystal lies 88 meV per atom above another structure of this formula, a measured one (COD 1001022) in space group P2_1."]}, "run_times": {"this_property": ["r²SCAN single point with electric field gradients (11 atoms, 252 k-points): 14 s on 4 vCPUs (AMD EPYC)."]}}